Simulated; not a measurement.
{"formula": "BiSbTe3", "space_group": "P2_1/m", "property": "Bader charges", "method": {"name": "r²SCAN+rVV10, with Bader's analysis of the density", "program": "our DFT code", "known_error": "In our tests on over 100 crystals, our DFT code's and VASP's mean charges of an element differed by 0.01 e in the median, and by about 0.3 e at most, in perchlorates, where our DFT code's match a calculation with all the electrons."}, "notes": ["Sites are numbered by element in the order of the structure's list, and are given only where an element's atoms differ by 0.05 e or more.", "A Bader charge is not an oxidation state: in a salt it's usually smaller, and in an alloy it also counts how the atoms share the space.", "Our own script averages the atoms' charges, and gives any maximum of the density on a bond between two like atoms of a non-metal or metalloid to those atoms.", "The values leave out spin–orbit coupling.", "The remaining notes are on the crystal's structure and ground state.", "The ground state's two gaps alone don't show whether spin–orbit coupling has inverted the bands.", "Without spin–orbit coupling, the gap in r²SCAN+rVV10 of a compound of Pb, Bi or Po can be far wider than the real one, as it is in PbTe and Bi₂Te₃.", "With spin–orbit coupling a gap in r²SCAN+rVV10 is usually too narrow, unless the bands are inverted, so it needn't be nearer the real one than the gap without."], "caution": "The crystal's structure or ground state is in some doubt; see the notes after the results.", "values": {"mean_charges_e": {"Bi": 0.77, "Sb": 0.65, "Te": -0.47}, "charges_of_unlike_sites_e": {"Te1": -0.43, "Te2": -0.45, "Te3": -0.54}, "mean_basin_volumes_Å3": {"Bi": 27.2, "Sb": 25.1, "Te": 41.7}}, "structure": {"cell": {"a": 7.435, "b": 4.305, "c": 11.295, "beta": 100.95}, "sites": [["Bi", "2e", 0.1388, 0.25, 0.1425], ["Sb", "2e", 0.2649, 0.25, 0.5002], ["Te", "2e", 0.5365, 0.25, 0.3373], ["Te", "2e", 0.7418, 0.25, 0.0193], ["Te", "2e", 0.9635, 0.25, 0.6655]], "relaxed_in": "r²SCAN+rVV10", "starting_structure": "a calculated one from the Alexandria database"}, "ground_state": {"method": "r²SCAN+rVV10", "program": "our DFT code", "energy_above_hull_meV_per_atom": 40, "magnetic_order": "none"}, "notes_on_the_results": {"notes": ["The remaining notes are on the crystal's structure and ground state.", "Another structure of this formula, one from the Materials Project in space group R3m, lies 34 meV per atom below the crystal."]}, "run_times": {"this_property": ["Our DFT code, r²SCAN+rVV10 single point with Bader charges (10 atoms, 120 k-points): 11 s on 16 vCPUs (AMD EPYC)."]}}